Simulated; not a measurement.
{"material": "amorphous SiO₂/largely crystalline HfO₂ with an oxide layer of 50% Be and 50% Ge", "family": "dipole layers between amorphous silica and largely crystalline hafnia", "design": {"dopant": "Be", "codopant": "Ge", "share": 50}, "added_cations_1e14_per_cm2": {"Be": 3.63, "Ge": 3.63}, "method": "Learned potentials made this structure. NEP89 quenched the two films, and PET-MAD relaxed them, and then, with every mass set to 25 u, melted the middle of the stack at 5000 K, held it at 3200 K for 4.5 ps, cooled it to 1400 K in 9 ps and then to 100 K, and relaxed it. r²SCAN at 500 eV (PAW, Γ point, dipole correction) then relaxed it for up to 12 steps, towards 0.12 eV/Å. Atoms tagged 0 stayed where the potentials put them, and those tagged 2 moved as one body. The undoped stacks' and crystalline oxides' values were calculated beforehand in the DFT code, with the same PAW files. A threshold shift is the vacuum step of a blank, which is the same stack with a layer of HfO₂, less this stack's.", "check_against_measurements": "This method missed its check: for six elements, differences between mean shifts were 0.32 V off, where 0.25 was allowed and predicting no change gives 0.44. That supports a large change's direction, and not its size. The other quantities are unchecked. No measured shift was compared for Be. No measured shift was compared for Ge.", "limits": "There is no silicon channel, gate metal or fixed charge, and the layer was put at the interface by hand. The potentials have no explicit long-range electrostatics. PET-MAD's energies favour large dipoles more than r²SCAN's do, so it probably exaggerates differences between layers. The slab's free faces can set its gap. The melt's height is fixed by an assumed volume for each oxide, which the added thickness mostly repeats.", "note": "This is one small glass. Its step scatters from glass to glass by 0.6 to 1.2 V, depending on the layer, so only the mean of many is a prediction. A state's shares are as the DFT code divides it among the atoms, and another division would give other shares.", "zero_of_the_shifts": "The blank only adds HfO₂ to HfO₂, which should shift nothing, yet its vacuum step lies 0.26 ± 0.05 V from that of the stack with no layer, for an unknown cause. So the zero of these shifts is unsure by about that much, and those from the blank were mostly more negative than the measured ones.", "threshold_shift_of_all_cells_V": {"mean": 0.158, "standard_error": 0.072, "cells": 126, "mean_from_the_stack_with_no_layer": 0.423}, "r2SCAN": {"vacuum_step_hafnia_less_silica_eV": -0.993, "slab_gap_eV": 4.077, "highest_filled_state_shares": {"O": 0.95, "Si": 0.0, "Hf": 0.04, "Be": 0.0, "Ge": 0.0}, "lowest_empty_state_shares": {"O": 0.56, "Si": 0.05, "Hf": 0.1, "Be": 0.01, "Ge": 0.28}, "threshold_shift_V": -0.702, "largest_force_left_eV_per_angstrom": 0.093, "dopants": {"Be": {"effective_coordination_number": 3.37, "oxygen_bond_angstrom": 1.592, "share_of_its_oxygens_on_Si": 0.27, "share_of_its_oxygens_on_Hf": 0.64}, "Ge": {"effective_coordination_number": 3.96, "oxygen_bond_angstrom": 1.761, "share_of_its_oxygens_on_Si": 0.36, "share_of_its_oxygens_on_Hf": 0.5}}, "Si_O_Si_bridges": 44, "oxygens_on_one_Si": 8, "O_O_bonds": 0}, "structure_from_the_learned_potentials": {"cell_angstrom": [10.5, 10.5, 28.0], "elements": "O O O O O Si Si O O O O O O O Si O O Si O O O Si Si Si Si O O Si O O O Si O Si O O O O O O O Si O O O Si O Si O O Si Si O O Si O Si O O Si Si O O O Si O Si O O Si O Si O O O O Hf Hf O Hf Hf O O O O O O O O Hf O O Hf Hf O Hf O Hf Hf O O O Hf O Hf Hf O Hf O Hf O O O O Hf O Hf Hf O Hf O Hf O Hf O O O O O O O O O O O O O O O Hf Hf Hf O O O Be O Be Be O O Ge O O Ge Ge O O Ge O O O O Be", "tags": "00010000110000011110000101110100111110010010011010111110110100111001111021121221221111122221212221111121122211212212122211121112221211222121211211111111111111111111", "positions_angstrom": [[8.595, 2.858, 5.043], [7.49, 2.323, 7.354], [4.572, 2.184, 7.638], [3.621, 6.92, 11.772], [8.938, 7.068, 8.295], [7.246, 3.088, 5.945], [4.482, 1.883, 6.049], [7.182, 4.684, 6.227], [8.846, 6.588, 14.102], [5.05, 10.39, 9.068], [0.291, 10.341, 7.708], [3.583, 8.041, 5.592], [9.866, 8.601, 6.002], [5.073, 6.066, 6.156], [10.054, 2.414, 5.646], [9.986, 4.245, 11.396], [2.09, 4.773, 11.847], [4.542, 1.467, 9.045], [2.992, 1.013, 9.421], [5.875, 2.416, 5.365], [7.478, 7.368, 6.193], [3.532, 6.531, 6.196], [8.811, 2.454, 8.276], [3.846, 8.526, 11.882], [6.568, 6.095, 6.73], [8.858, 3.857, 9.051], [10.412, 8.972, 13.055], [5.082, 4.856, 13.739], [2.935, 6.519, 7.716], [3.525, 5.059, 9.748], [10.207, 0.818, 5.308], [3.209, 9.513, 6.179], [4.756, 4.612, 12.138], [9.456, 9.807, 11.959], [9.301, 0.826, 12.441], [4.522, 0.939, 14.637], [9.011, 1.174, 9.175], [2.65, 5.409, 5.382], [6.499, 6.269, 8.351], [5.416, 2.374, 10.01], [4.184, 0.282, 5.804], [2.167, 3.931, 5.923], [1.009, 5.59, 9.574], [8.343, 9.506, 7.821], [10.048, 2.59, 7.256], [7.661, 6.827, 9.33], [5.647, 1.716, 12.449], [9.527, 10.202, 8.718], [7.985, 5.747, 10.524], [0.786, 3.398, 5.22], [3.561, 5.353, 11.353], [5.76, 1.821, 14.044], [9.81, 9.615, 10.282], [3.112, 9.047, 10.507], [0.745, 5.374, 11.168], [2.064, 4.099, 7.557], [3.47, 9.931, 9.224], [2.72, 9.742, 16.11], [1.741, 9.798, 5.584], [8.496, 4.211, 10.558], [8.673, 8.107, 7.026], [3.147, 9.31, 7.782], [0.263, 6.648, 11.989], [5.408, 8.925, 11.828], [6.827, 9.253, 11.144], [3.262, 2.797, 5.518], [2.335, 5.307, 8.628], [7.071, 8.186, 9.947], [6.982, 0.329, 10.749], [6.478, 1.828, 11.098], [8.035, 8.984, 12.186], [0.245, 10.005, 6.118], [3.978, 2.751, 22.89], [5.595, 1.026, 17.475], [5.074, 4.438, 17.299], [1.537, 2.751, 22.95], [8.79, 4.423, 15.218], [2.686, 4.5, 22.525], [9.186, 8.0, 20.936], [6.774, 9.557, 17.56], [0.098, 6.249, 21.426], [9.227, 9.755, 22.886], [2.264, 5.205, 17.197], [10.363, 6.008, 19.24], [0.43, 0.834, 17.073], [2.829, 9.982, 18.834], [3.254, 9.159, 13.245], [9.226, 2.754, 22.889], [6.785, 2.752, 22.943], [2.685, 1.0, 22.524], [6.466, 1.002, 21.125], [5.177, 8.014, 17.294], [7.932, 4.502, 22.517], [3.611, 4.317, 18.64], [1.537, 9.748, 22.949], [0.1, 2.752, 21.42], [9.189, 1.008, 20.932], [1.907, 4.802, 15.2], [1.264, 9.534, 17.585], [7.535, 7.628, 18.429], [7.109, 8.593, 15.579], [10.362, 8.248, 16.98], [2.686, 7.999, 22.526], [2.834, 2.553, 18.403], [0.594, 6.528, 17.466], [5.348, 6.252, 21.416], [6.462, 4.502, 21.126], [7.933, 8.001, 22.518], [9.962, 4.816, 16.878], [6.478, 2.902, 17.764], [3.938, 1.002, 20.938], [7.982, 9.859, 19.195], [6.786, 6.253, 22.942], [3.979, 9.754, 22.896], [9.328, 0.883, 18.711], [3.937, 8.006, 20.939], [3.924, 8.192, 18.837], [7.935, 1.002, 22.516], [1.214, 1.001, 21.134], [0.101, 9.75, 21.419], [2.113, 7.636, 18.202], [9.266, 4.238, 18.849], [5.654, 3.451, 14.364], [5.348, 2.752, 21.417], [9.603, 1.78, 14.981], [8.174, 0.472, 16.975], [10.442, 2.684, 19.286], [1.212, 4.503, 21.139], [1.539, 6.25, 22.957], [3.982, 6.252, 22.893], [8.523, 3.401, 13.458], [6.787, 9.753, 22.944], [5.302, 9.709, 19.28], [7.993, 2.458, 18.941], [9.183, 4.508, 20.933], [3.935, 4.506, 20.936], [9.227, 6.251, 22.897], [5.142, 2.85, 19.361], [1.214, 7.996, 21.137], [4.049, 1.05, 18.83], [5.348, 9.753, 21.42], [6.266, 6.254, 17.701], [0.126, 9.901, 19.287], [6.464, 8.003, 21.127], [1.777, 2.918, 15.658], [9.868, 3.844, 12.954], [4.8, 6.254, 19.234], [8.185, 1.469, 15.761], [8.288, 8.385, 19.562], [7.337, 5.78, 15.966], [0.152, 4.422, 14.11], [3.104, 10.366, 14.539], [7.806, 3.031, 16.245], [7.24, 1.267, 14.447], [0.76, 1.537, 15.473], [7.232, 7.108, 14.756], [7.375, 4.803, 18.5], [7.589, 3.018, 11.105], [10.45, 7.309, 13.61], [1.013, 6.751, 14.915], [3.665, 5.154, 14.453], [1.595, 0.701, 14.168], [6.043, 6.206, 13.767], [8.694, 1.707, 13.587]]}, "structure_after_r2SCAN": {"cell_angstrom": [10.5, 10.5, 28.0], "elements": "O O O O O Si Si O O O O O O O Si O O Si O O O Si Si Si Si O O Si O O O Si O Si O O O O O O O Si O O O Si O Si O O Si Si O O Si O Si O O Si Si O O O Si O Si O O Si O Si O O O O Hf Hf O Hf Hf O O O O O O O O Hf O O Hf Hf O Hf O Hf Hf O O O Hf O Hf Hf O Hf O Hf O O O O Hf O Hf Hf O Hf O Hf O Hf O O O O O O O O O O O O O O O Hf Hf Hf O O O Be O Be Be O O Ge O O Ge Ge O O Ge O O O O Be", "tags": "00010000110000011110000101110100111110010010011010111110110100111001111021121221221111122221212221111121122211212212122211121112221211222121211211111111111111111111", "positions_angstrom": [[8.595, 2.858, 5.043], [7.49, 2.323, 7.354], [4.572, 2.184, 7.638], [3.7, 6.873, 11.704], [8.938, 7.068, 8.295], [7.246, 3.088, 5.945], [4.482, 1.883, 6.049], [7.182, 4.684, 6.227], [8.944, 6.568, 13.986], [5.066, 10.388, 9.041], [0.291, 10.341, 7.708], [3.583, 8.041, 5.592], [9.866, 8.601, 6.002], [5.073, 6.066, 6.156], [10.054, 2.414, 5.646], [10.032, 4.242, 11.334], [2.134, 4.754, 11.81], [4.554, 1.462, 9.039], [3.012, 1.003, 9.433], [5.875, 2.416, 5.365], [7.478, 7.368, 6.193], [3.532, 6.531, 6.196], [8.811, 2.454, 8.276], [3.908, 8.473, 11.83], [6.568, 6.095, 6.73], [8.853, 3.873, 9.022], [10.476, 8.98, 13.004], [5.182, 4.815, 13.636], [2.935, 6.519, 7.716], [3.542, 5.011, 9.703], [10.207, 0.818, 5.308], [3.209, 9.513, 6.179], [4.828, 4.555, 12.043], [9.509, 9.796, 11.913], [9.366, 0.828, 12.331], [4.624, 0.888, 14.577], [9.022, 1.177, 9.173], [2.65, 5.409, 5.382], [6.499, 6.269, 8.351], [5.446, 2.376, 9.977], [4.184, 0.282, 5.804], [2.167, 3.931, 5.923], [1.021, 5.608, 9.551], [8.343, 9.506, 7.821], [10.048, 2.59, 7.256], [7.67, 6.819, 9.326], [5.678, 1.659, 12.384], [9.527, 10.202, 8.718], [8.004, 5.746, 10.52], [0.786, 3.398, 5.22], [3.613, 5.306, 11.302], [5.847, 1.781, 13.972], [9.84, 9.587, 10.244], [3.152, 9.018, 10.483], [0.79, 5.368, 11.141], [2.064, 4.099, 7.557], [3.49, 9.927, 9.217], [2.859, 9.679, 16.012], [1.741, 9.798, 5.584], [8.52, 4.213, 10.538], [8.673, 8.107, 7.026], [3.147, 9.31, 7.782], [0.332, 6.669, 11.918], [5.457, 8.915, 11.788], [6.873, 9.257, 11.117], [3.262, 2.797, 5.518], [2.335, 5.307, 8.628], [7.105, 8.187, 9.928], [7.024, 0.319, 10.686], [6.516, 1.815, 11.046], [8.08, 8.992, 12.16], [0.245, 10.005, 6.118], [4.144, 2.737, 22.745], [5.745, 1.016, 17.334], [5.241, 4.418, 17.158], [1.703, 2.736, 22.806], [8.914, 4.444, 15.106], [2.852, 4.486, 22.38], [9.352, 7.985, 20.791], [6.927, 9.543, 17.443], [0.264, 6.235, 21.281], [9.393, 9.741, 22.742], [2.415, 5.174, 17.06], [10.53, 5.995, 19.108], [0.572, 0.797, 16.936], [2.994, 9.963, 18.698], [3.324, 9.065, 13.206], [9.392, 2.74, 22.744], [6.951, 2.738, 22.799], [2.851, 0.985, 22.379], [6.632, 0.988, 20.981], [5.34, 7.987, 17.159], [8.098, 4.487, 22.373], [3.774, 4.303, 18.486], [1.702, 9.734, 22.804], [0.265, 2.737, 21.276], [9.355, 0.994, 20.788], [2.014, 4.769, 15.08], [1.407, 9.507, 17.476], [7.699, 7.605, 18.305], [7.227, 8.593, 15.42], [10.511, 8.225, 16.85], [2.851, 7.984, 22.382], [3.009, 2.541, 18.219], [0.755, 6.515, 17.34], [5.514, 6.238, 21.271], [6.628, 4.488, 20.982], [8.099, 7.987, 22.374], [10.109, 4.809, 16.743], [6.642, 2.885, 17.638], [4.104, 0.988, 20.794], [8.146, 9.839, 19.064], [6.952, 6.238, 22.797], [4.145, 9.74, 22.751], [9.48, 0.873, 18.577], [4.103, 7.992, 20.794], [4.082, 8.175, 18.695], [8.101, 0.988, 22.371], [1.38, 0.987, 20.99], [0.267, 9.735, 21.275], [2.273, 7.61, 18.073], [9.431, 4.225, 18.716], [5.746, 3.412, 14.269], [5.514, 2.737, 21.272], [9.72, 1.71, 14.844], [8.309, 0.471, 16.851], [10.607, 2.67, 19.136], [1.378, 4.488, 20.994], [1.704, 6.235, 22.812], [4.147, 6.238, 22.748], [8.614, 3.374, 13.377], [6.952, 9.738, 22.799], [5.469, 9.689, 19.134], [8.159, 2.45, 18.814], [9.349, 4.494, 20.789], [4.1, 4.492, 20.792], [9.393, 6.237, 22.753], [5.298, 2.833, 19.218], [1.38, 7.982, 20.993], [4.201, 1.04, 18.68], [5.513, 9.738, 21.276], [6.424, 6.236, 17.589], [0.278, 9.888, 19.156], [6.63, 7.989, 20.982], [1.885, 2.88, 15.495], [9.957, 3.798, 12.873], [4.958, 6.234, 19.097], [8.312, 1.459, 15.64], [8.469, 8.369, 19.422], [7.449, 5.781, 15.836], [0.253, 4.401, 13.99], [3.218, 10.311, 14.452], [7.964, 3.022, 16.11], [7.338, 1.245, 14.343], [0.873, 1.49, 15.329], [7.325, 7.098, 14.617], [7.542, 4.779, 18.358], [7.621, 3.009, 11.075], [10.539, 7.313, 13.541], [1.119, 6.723, 14.809], [3.775, 5.129, 14.347], [1.723, 0.64, 14.047], [6.158, 6.153, 13.639], [8.778, 1.689, 13.488]]}, "run_times": ["melt and quench of 2 cells with the learned potential PET-MAD, 64 runs (164 atoms): 3,076 to 6,267 s each on 4 vCPUs (AMD EPYC).", "r²SCAN relaxation, 128 runs (164 atoms): 103 to 547 s each on 16 vCPUs (AMD EPYC, Intel Xeon).", "HSE06 single point, 4 runs (164 atoms): 415 to 1,285 s each on 16 vCPUs (AMD EPYC, Intel Xeon)."]}